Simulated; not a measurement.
{"formula": "Ca5P3H", "space_group": "P6_3/mcm", "property": "surface energy and band edges", "of": {"face": "(1 0 -1 1)", "terminations": ["Ca, with CaP at 0.40 Å beneath it as cut", "P, with Ca2H at 0.68 Å beneath it as cut"]}, "method": {"name": "r²SCAN on a slab", "program": "dft"}, "notes": ["The cut breaks 15.0 Ca–P (2.82 to 3.03 Å) and 3.8 Ca–H (2.63 Å) bonds per nm², besides 7.5 Ca–P (3.48 Å) contacts, for the two new faces together.", "The slab's two sides differ, so its energy and stress are their means, and any pair of numbers is in the order of the terminations.", "The slab is bare and stoichiometric. A learned potential (PET-OMat) chose its cut."], "caution": "Some of these results are doubtful; see the notes after them.", "values": {"mean_surface_energy_J_per_m2": null, "ionisation_energy_eV": null, "electron_affinity_eV": null}, "structure": {"cell": {"a": 8.245, "c": 6.555}, "sites": [["Ca", "4d", "1/3", "2/3", 0], ["Ca", "6g", 0.2492, 0, 0.25], ["P", "6g", 0.6094, 0, 0.25], ["H", "2b", 0, 0, 0]], "relaxed_in": "r²SCAN", "starting_structure": "a calculated one from the Materials Project", "slab": {"atoms": 90, "thickness_A": 24.1, "surface_cell": {"a": 8.24, "b": 10.53, "gamma": 67.0}}}, "ground_state": {"method": "r²SCAN", "program": "dft", "energy_above_hull_meV_per_atom": 0, "magnetic_order": "none"}, "notes_on_the_results": {"notes": ["As cut, the slab has an electric field inside, from a polar cut or from charge that passes between its sides, and it wasn't relaxed. Another termination of this face needn't have one. Such a field tilts a slab's levels, and makes its energy depend on its thickness. So its figures are unreliable, and none is given as a value.", "The remaining notes are on the crystal's structure and ground state.", "At its size, the gap in r²SCAN is typically 20 to 40% too narrow, by our tests, and can be under half the real one."], "on_the_method": {"known_error": "None applies, since it gives no value."}}, "run_times": {"this_property": ["The learned potential PET-OMat, first guess at the structure, which DFT may not use (18 atoms): 8 s on 4 vCPUs (AMD EPYC).", "The learned potential PET-OMat, screening and relaxations of candidate slabs, 3 runs (at most 128 atoms): from 84 s (1 face) to 5.9 min (13 faces) on 16 vCPUs, summing to 9.7 min.", "r²SCAN relaxation in a fixed cell, 6 runs (cell with vacuum): from 41 s (36 atoms, 12 k-points, 4 steps) to 6.4 min (108 atoms, 6 k-points, 11 steps) on 16 vCPUs, summing to 16 min.", "r²SCAN single point, 13 runs: from 13 s (36 atoms, 48 k-points) to 8.3 min (90 atoms, 42 k-points, cell with vacuum) on 16 vCPUs, summing to 27 min.", "r²SCAN single point, 3 runs: from 36 s (36 atoms, 6 k-points, cell with vacuum) to 43 s (18 atoms, 84 k-points) on 4 vCPUs (Intel Xeon), summing to 2.0 min.", "r²SCAN single point with band energies, 2 runs (cell with vacuum): 67 s (54 atoms, 20 k-points, bands at 20 k-points) and 4.7 min (180 atoms, 6 k-points, bands at 14 k-points) on 16 vCPUs (AMD EPYC).", "r²SCAN single point with band energies, 2 runs (18 atoms, bands at 1 k-point): 22 s (4×4×4 k-mesh) and 22 s (80 k-points) on 4 vCPUs (Intel Xeon).", "HSE06 single point with band energies (18 atoms, 4×4×4 k-mesh, bands at 1 k-point): 38 s on 16 vCPUs (Intel Xeon).", "HSE06 single point, 2 runs (cell with vacuum): 56 s (36 atoms, 6 k-points) and 14 min (108 atoms, 4 k-points) on 16 vCPUs (Intel Xeon).", "Together these used 20 vCPU-hours.", "These runs were for 5 cuts of its faces together."]}}